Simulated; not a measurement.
{"formula": "CdBeO2", "space_group": "Pna2_1", "property": "electronic permittivity and Born charges", "method": {"name": "HSE06 perturbation theory, with the ions held, on the structure from r²SCAN", "program": "dft", "known_error": "In our tests of HSE06 on 19 crystals without moments, the electronic permittivity was typically 2% from the measured one, and at worst 35% too low."}, "notes": ["The indices and the reflectance, at normal incidence, hold well below the gap and above the vibrations, and the polarisability is by Clausius and Mossotti's relation. A single permittivity is a mean over directions, and the single index and the reflectance follow from the mean electronic permittivity. The principal indices are listed lowest first, and the birefringence is their spread.", "Tensors have x along a and y in the plane of a and b, and a Born tensor is that of the atom at its site's listed position, with a row for each direction of the field. An element's sites are numbered in the structure's order.", "The structure's stability wasn't tested in HSE06.", "The remaining notes are on the crystal's structure and ground state.", "The gap of an oxide of Zn, Cd, In or tetravalent Sn in r²SCAN is often half the real one."], "structure": {"cell": {"a": 5.225, "b": 6.414, "c": 5.013}, "sites": [["Cd", "4a", 0.0908, 0.1221, 0], ["Be", "4a", 0.0632, 0.6252, 0.0069], ["O", "4a", 0.0272, 0.5759, 0.3282], ["O", "4a", 0.1252, 0.1712, 0.4382]], "relaxed_in": "r²SCAN", "starting_structure": "a calculated one from the Alexandria database"}, "values": {"electronic_permittivity": 3.86, "refractive_index": 1.96, "principal_refractive_indices": [1.932, 1.978, 1.983], "birefringence": 0.052, "reflectance_below_the_gap": 0.106, "electronic_polarisability_Å3_per_formula_unit": 4.89, "electronic_permittivity_tensor": [[3.73, 0, 0], [0, 3.91, 0], [0, 0, 3.93]], "born_charges_e": [{"site": "Cd", "mean": 2.3, "tensor": [[2.2, -0.14, -0.04], [0.01, 2.29, -0.12], [0.05, 0.06, 2.41]]}, {"site": "Be", "mean": 1.88, "tensor": [[1.88, 0.15, 0.05], [-0.2, 1.89, 0.26], [-0.1, -0.18, 1.86]]}, {"site": "O1", "mean": -2.08, "tensor": [[-1.92, -0.12, 0.05], [-0.01, -2.1, 0.16], [0.04, 0.19, -2.22]]}, {"site": "O2", "mean": -2.1, "tensor": [[-2.16, 0.15, 0], [0.13, -2.09, -0.06], [-0.03, -0.02, -2.05]]}]}, "ground_state": {"method": "r²SCAN", "program": "dft", "energy_above_hull_meV_per_atom": 90, "magnetic_order": "none"}, "run_times": {"this_property": ["HSE06 single point (16 atoms, 36 k-points): 30 s on 16 vCPUs (Intel Xeon).", "HSE06 DFPT permittivity and Born charges with their ground state (16 atoms, 36 k-points, further k-points of its own for the field's response): 54 s on 16 vCPUs (AMD EPYC).", "Together these used 22 vCPU-minutes."]}}